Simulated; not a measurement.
{"subject": "Diffusion of Al along the coincidence interface of Ir(111) with Ta-terminated WC-type TaN(0001)", "series": ["Solutes and the host's own atoms diffusing along the coincidence interface of Ir(111) with Ta-terminated WC-type TaN(0001), in which the moving element changes", "Diffusion of Al along interfaces of Ir (fcc), in which the liner or cap changes"], "method": "Plane-wave PAW r²SCAN, at a cutoff of 570 eV, with no spin–orbit coupling, zero-point energy, tunnelling or entropy. The periodic cell has 187 sites and one defect, 10.9 Å from its images. Its size is fixed, as are the atoms at its second interface, 13.4 Å away through the Ir and 10.9 Å on the other side. The perfect crystal's cell has 108 sites, and meshes that are about as dense. A learned potential proposed the defect's forms and the hops between them, some of several atoms at once, from 4.5 Å into the Ir, where heights are negative, to 1.0 Å beyond the interface. The guest wasn't tried on the sites of the TaN or inside that, where it may lie lower. An optimiser of ours then relaxed on r²SCAN's forces the forms that might be lowest, and the forms and saddles of the lowest routes, aiming at 0.03 eV/Å, on 4 k-points and with a Gaussian smearing of 0.25 eV. Those runs had no spin. It passed by those of the host's hops that the potential, corrected by the case's DFT results, put about 0.3 eV or more under their route's top. Hops in which atoms pass from site to site in a ring round the cell were left out. Each relaxed hop was traced from end to end, in steps that move no atom by more than about 1 Å, so a short one may have no points but its ends and its top. No frequencies were calculated. Each energy is a single point on 25 k-points, with a search for lower electronic states, extrapolated from a smearing of 0.15 eV. There the program solves a few k-points and interpolates to the rest, and the search's trials take a coarser mesh. The other methods are such single points on r²SCAN's deciding structures, on 25 k-points, scaled to their own volume of Ir: PBEsol (480 eV, lengths × 0.9959) and RPBE (480 eV, lengths × 1.011). Lengths, charges and moments are r²SCAN's. A route is a chain of hops that carries Al on without end, at least partly along the named direction, and its migration barrier is its highest point over that defect's lowest form. A guest and its vacancy or extra atom travel together, within about half the cell's width, so routes on which they part are left out. Each activation energy counts from the lowest state in its own cell, so where the interface binds the mover it can have a higher one than the crystal and still carry more. An activation energy adds the cost of forming that defect from the lowest state of Al in the same cell, with the host's atoms taken from or given to the perfect crystal.", "known_errors": "In random cases without a gap, a second search, twice as hard and on another potential, changed the easiest direction's value by 0.03 eV on average (2% of the mean value), and by over 0.1 eV in 4 of 32, and the other direction's by 0.02 eV on average (1% of the mean value), and by over 0.1 eV in 3 of 32. In tests, mostly of metals' grain boundaries, a new search in a cell of about twice the area changed the easiest direction's value by 0.15 eV on average (8% of the mean value), and by over 0.1 eV in 7 of 12, and the other direction's by 0.13 eV on average (6% of the mean value), and by over 0.1 eV in 3 of 11. One ordered boundary or interface at 0 K isn't a real one, which is more disordered and has many routes.", "lab_check": "This sort missed its lab check, of activation energies along wires' interfaces. Differences between liners or caps were off by 0.39 eV, or 128% of their measured size. Real liners and caps are often amorphous, and ours are crystals.", "clean_interface": {"method": "r²SCAN", "surface_cells_of_wire_and_partner": [16, 13], "angle_between_their_shortest_lattice_vectors_deg": 13.9, "wire_strain_percent": 0, "partner_principal_strains_percent": [2.7, 2.7], "wire_thickness_A": 13.4, "partner_thickness_A": 10.9, "wire_atoms_in_a_full_layer": 16, "wire_atoms_added_at_the_interface": 0, "wires_outer_layers": [{"atoms": 16, "spacing_from_the_partners_first_layer_A": 2.27}], "pairs_across_the_interface": {"Ir-N": {"shortest_A": 3.61}, "Ir-Ta": {"shortest_A": 2.5, "within_3.73_A": {"pairs_per_nm2": 52.7, "mean_A": 3.01}}}, "work_of_separation_J_m2": 6.1, "work_of_parting_one_layer_within_the_wire_J_m2": 3.76, "found_by": "learned potentials' searches over translations and the number of the wire's atoms, with the lowest forms relaxed in r²SCAN. The orientation and termination were chosen, and the interface was kept sharp."}, "in_the_perfect_crystal": [{"defect": "Al on a site", "searched": {"PET-MAD": {"starts": 5, "forms": 1}, "r²SCAN": {"forms": 1}}, "forms": [{"form": "A", "Al": {"neighbours_A": {"Ir": [2.71, 2.71, 2.71, 2.71, 2.71, 2.71, 2.71, 2.71, 2.71, 2.71, 2.71, 2.71]}, "next_atom_beyond_those_A": 3.83, "Voronoi_volume_A3": 14.1, "from_the_nearest_Ir_site_A": 0.0, "Bader_charge_e": 2.32}, "over_the_lowest_form_eV": {"r²SCAN": 0.0}}], "lowest_form_over_the_lowest_state_of_Al_here_eV": {"r²SCAN": 0.0, "PBEsol": 0.0, "RPBE": 0.0}}, {"defect": "Al in place of Ir, with one Ir vacancy", "searched": {"PET-MAD": {"starts": 20, "forms": 4, "paths": 6}, "r²SCAN": {"forms": 3, "paths": 2}}, "forms": [{"form": "A", "Al": {"neighbours_A": {"Ir": [2.69, 2.69, 2.69, 2.69, 2.71, 2.71, 2.71, 2.73, 2.73, 2.73, 2.73, 2.78]}, "next_atom_beyond_those_A": 3.79, "Voronoi_volume_A3": 14.2, "from_the_nearest_Ir_site_A": 0.05, "Bader_charge_e": 2.32}, "emptiest_Ir_site_before_it_was_emptied": {"neighbours_A": {"Ir": [2.72, 2.72, 2.72, 2.72, 2.72, 2.72, 2.72, 2.72, 2.72, 2.72, 2.72, 2.72]}, "next_atom_beyond_those_A": 3.84, "Voronoi_volume_A3": 14.2}, "nearest_atom_to_that_site_now_A": 2.67, "Al_to_that_A": 5.38, "over_the_lowest_form_eV": {"r²SCAN": 0.0}}, {"form": "B", "Al": {"neighbours_A": {"Ir": [2.65, 2.65, 2.65, 2.65, 2.69, 2.7, 2.77, 2.77, 2.77, 2.77, 2.81]}, "next_atom_beyond_those_A": 3.72, "Voronoi_volume_A3": 15.4, "from_the_nearest_Ir_site_A": 0.12, "Bader_charge_e": 2.27}, "emptiest_Ir_site_before_it_was_emptied": {"neighbours_A": {"Ir": [2.72, 2.72, 2.72, 2.72, 2.72, 2.72, 2.72, 2.72, 2.72, 2.72, 2.72, 2.72]}, "next_atom_beyond_those_A": 3.84, "Voronoi_volume_A3": 14.2}, "nearest_atom_to_that_site_now_A": 2.6, "Al_to_that_A": 2.6, "over_the_lowest_form_eV": {"r²SCAN": 0.11}}], "lowest_form_over_the_lowest_state_of_Al_here_eV": {"r²SCAN": 1.61, "PBEsol": 1.85, "RPBE": 1.52}, "main_hops": [{"hop": 1, "between_forms": ["B", "B"], "atoms_that_move_A": [["Al", 2.48]], "Al_at_the_top": {"neighbours_A": {"Ir": [2.42, 2.42, 2.42, 2.42]}, "next_atom_beyond_those_A": 2.98, "Voronoi_volume_A3": 17.5, "Bader_charge_e": 2.24}, "top_over_its_two_ends_eV": {"r²SCAN": [0.69, 0.69]}, "top_over_the_lowest_form_eV": {"r²SCAN": 0.81}}, {"hop": 2, "between_forms": ["B", "B"], "atoms_that_move_A": [["Ir", 2.68]], "Ir_at_the_top": {"neighbours_A": {"Al": [2.41], "Ir": [2.46, 2.5, 2.58, 2.8, 2.8, 3.06, 3.07]}, "next_atom_beyond_those_A": 3.48, "Voronoi_volume_A3": 17.8, "Bader_charge_e": -0.36}, "top_over_its_two_ends_eV": {"r²SCAN": [2.39, 2.39]}, "top_over_the_lowest_form_eV": {"r²SCAN": 2.5}}], "lowest_route_in_any_direction": {"hops_in_a_repeat": 4, "repeat_A": 2.72, "highest_hop": 2, "migration_barrier_eV": {"r²SCAN": 2.5, "PBEsol": 2.6, "RPBE": 2.33}}}, {"defect": "Al as an interstitial, or on a site beside an interstitial Ir atom", "not_calculated": "The learned potential put this defect's forms, and any routes that it found, over 1 eV above another's."}], "at_the_interface": [{"defect": "Al on a site", "searched": {"PET-MAD": {"starts": 28, "forms": 12}, "r²SCAN": {"forms": 5}}, "forms": [{"form": "A", "Al": {"height_A": -3.37, "neighbours_A": {"Ir": [2.66, 2.67, 2.68, 2.7, 2.71, 2.72, 2.73, 2.74, 2.77, 2.78, 2.79, 2.87]}, "next_atom_beyond_those_A": 3.75, "Voronoi_volume_A3": 14.5, "from_the_nearest_Ir_site_A": 0.05, "Bader_charge_e": 2.27}, "over_the_lowest_form_eV": {"r²SCAN": 0.0}}, {"form": "B", "Al": {"height_A": -3.36, "neighbours_A": {"Ir": [2.7, 2.7, 2.7, 2.71, 2.71, 2.71, 2.74, 2.74, 2.75, 2.75, 2.75, 2.75]}, "next_atom_beyond_those_A": 3.85, "Voronoi_volume_A3": 14.3, "from_the_nearest_Ir_site_A": 0.06, "Bader_charge_e": 2.28}, "over_the_lowest_form_eV": {"r²SCAN": 0.04}}], "lowest_form_over_the_lowest_state_of_Al_here_eV": {"r²SCAN": 0.0, "PBEsol": 0.0, "RPBE": 0.0}}, {"defect": "Al in place of Ir, with one Ir vacancy", "searched": {"PET-MAD": {"starts": 292, "forms": 284, "paths": 778}, "r²SCAN": {"forms": 41, "paths": 17, "further_tops_looked_at": 10}}, "forms": [{"form": "A", "Al": {"height_A": -3.36, "neighbours_A": {"Ir": [2.66, 2.69, 2.69, 2.71, 2.72, 2.73, 2.74, 2.75, 2.75, 2.76, 2.79, 2.87]}, "next_atom_beyond_those_A": 3.75, "Voronoi_volume_A3": 14.5, "from_the_nearest_Ir_site_A": 0.07, "Bader_charge_e": 2.26}, "emptiest_Ir_site_before_it_was_emptied": {"height_A": -1.29, "neighbours_A": {"Ta": [2.5], "Ir": [2.66, 2.66, 2.66, 2.69, 2.69, 2.7, 2.71, 2.74, 2.76]}, "next_atom_beyond_those_A": 3.48, "Voronoi_volume_A3": 14.7}, "nearest_atom_to_that_site_now_A": 2.3, "Al_to_that_A": 4.54, "over_the_lowest_form_eV": {"r²SCAN": 0.0}}, {"form": "B", "Al": {"height_A": -3.27, "neighbours_A": {"Ir": [2.61, 2.66, 2.67, 2.67, 2.74, 2.77, 2.79, 2.79, 2.79, 2.82, 2.84]}, "next_atom_beyond_those_A": 3.67, "Voronoi_volume_A3": 15.8, "from_the_nearest_Ir_site_A": 0.15, "Bader_charge_e": 2.22}, "emptiest_Ir_site_before_it_was_emptied": {"height_A": -1.29, "neighbours_A": {"Ta": [2.5], "Ir": [2.66, 2.66, 2.66, 2.69, 2.69, 2.7, 2.71, 2.74, 2.76]}, "next_atom_beyond_those_A": 3.48, "Voronoi_volume_A3": 14.7}, "nearest_atom_to_that_site_now_A": 2.3, "Al_to_that_A": 2.53, "over_the_lowest_form_eV": {"r²SCAN": 0.03}}, {"form": "C", "Al": {"height_A": -3.41, "neighbours_A": {"Ir": [2.59, 2.65, 2.65, 2.67, 2.71, 2.72, 2.73, 2.74, 2.74, 2.75, 2.82]}, "next_atom_beyond_those_A": 3.75, "Voronoi_volume_A3": 15.0, "from_the_nearest_Ir_site_A": 0.08, "Bader_charge_e": 2.25}, "emptiest_Ir_site_before_it_was_emptied": {"height_A": -1.29, "neighbours_A": {"Ta": [2.5], "Ir": [2.66, 2.66, 2.66, 2.69, 2.69, 2.7, 2.71, 2.74, 2.76]}, "next_atom_beyond_those_A": 3.48, "Voronoi_volume_A3": 14.7}, "nearest_atom_to_that_site_now_A": 2.29, "Al_to_that_A": 2.66, "over_the_lowest_form_eV": {"r²SCAN": 0.04}}, {"form": "D", "Al": {"height_A": -3.37, "neighbours_A": {"Ir": [2.67, 2.69, 2.71, 2.71, 2.71, 2.72, 2.73, 2.73, 2.74, 2.74, 2.76, 2.77]}, "next_atom_beyond_those_A": 3.79, "Voronoi_volume_A3": 14.3, "from_the_nearest_Ir_site_A": 0.03, "Bader_charge_e": 2.28}, "emptiest_Ir_site_before_it_was_emptied": {"height_A": -1.16, "neighbours_A": {"Ta": [2.52, 3.09, 3.21], "Ir": [2.65, 2.66, 2.72, 2.73, 2.74, 2.77, 2.77, 2.78, 2.82]}, "next_atom_beyond_those_A": 3.81, "Voronoi_volume_A3": 15.0}, "nearest_atom_to_that_site_now_A": 1.96, "Al_to_that_A": 4.66, "over_the_lowest_form_eV": {"r²SCAN": 0.45}}, {"form": "E", "Al": {"height_A": -3.37, "neighbours_A": {"Ir": [2.68, 2.69, 2.69, 2.7, 2.7, 2.72, 2.74, 2.76, 2.77, 2.78, 2.89]}, "next_atom_beyond_those_A": 3.76, "Voronoi_volume_A3": 15.8, "from_the_nearest_Ir_site_A": 0.07, "Bader_charge_e": 2.21}, "emptiest_Ir_site_before_it_was_emptied": {"height_A": -3.42, "neighbours_A": {"Ir": [2.68, 2.69, 2.7, 2.7, 2.71, 2.71, 2.72, 2.72, 2.72, 2.76, 2.81, 2.88]}, "next_atom_beyond_those_A": 3.8, "Voronoi_volume_A3": 14.4}, "nearest_atom_to_that_site_now_A": 2.59, "Al_to_that_A": 2.65, "over_the_lowest_form_eV": {"r²SCAN": 0.45}}, {"form": "F", "Al": {"height_A": -3.37, "neighbours_A": {"Ir": [2.65, 2.67, 2.69, 2.7, 2.71, 2.73, 2.74, 2.77, 2.78, 2.8, 2.88]}, "next_atom_beyond_those_A": 3.66, "Voronoi_volume_A3": 15.6, "from_the_nearest_Ir_site_A": 0.1, "Bader_charge_e": 2.22}, "emptiest_Ir_site_before_it_was_emptied": {"height_A": -3.42, "neighbours_A": {"Ir": [2.68, 2.69, 2.7, 2.7, 2.71, 2.71, 2.72, 2.72, 2.72, 2.76, 2.81, 2.88]}, "next_atom_beyond_those_A": 3.8, "Voronoi_volume_A3": 14.4}, "nearest_atom_to_that_site_now_A": 2.6, "Al_to_that_A": 2.61, "over_the_lowest_form_eV": {"r²SCAN": 0.5}}, {"form": "G", "Al": {"height_A": -3.38, "neighbours_A": {"Ir": [2.66, 2.67, 2.69, 2.69, 2.72, 2.72, 2.74, 2.75, 2.76, 2.83, 2.96]}, "next_atom_beyond_those_A": 3.73, "Voronoi_volume_A3": 15.9, "from_the_nearest_Ir_site_A": 0.09, "Bader_charge_e": 2.21}, "emptiest_Ir_site_before_it_was_emptied": {"height_A": -3.39, "neighbours_A": {"Ir": [2.69, 2.7, 2.7, 2.7, 2.71, 2.71, 2.73, 2.73, 2.76, 2.77, 2.77, 2.78]}, "next_atom_beyond_those_A": 3.72, "Voronoi_volume_A3": 14.4}, "nearest_atom_to_that_site_now_A": 2.62, "Al_to_that_A": 2.62, "over_the_lowest_form_eV": {"r²SCAN": 0.55}}], "lowest_form_over_the_lowest_state_of_Al_here_eV": {"r²SCAN": 1.15, "PBEsol": 1.29, "RPBE": 1.1}, "main_hops": [{"hop": 1, "between_forms": ["F", "G"], "atoms_that_move_A": [["Al", 2.53]], "Al_at_the_top": {"height_A": -3.32, "neighbours_A": {"Ir": [2.43, 2.45, 2.46, 2.46]}, "next_atom_beyond_those_A": 2.95, "Voronoi_volume_A3": 17.9, "Bader_charge_e": 2.19}, "top_over_its_two_ends_eV": {"r²SCAN": [0.69, 0.64]}, "top_over_the_lowest_form_eV": {"r²SCAN": 1.19}}, {"hop": 2, "between_forms": ["one that isn't listed", "one that isn't listed"], "atoms_that_move_A": [["Ir", 2.8], ["Ir", 0.95]], "Ir_at_the_top": {"height_A": -2.26, "neighbours_A": {"Ir": [2.47, 2.49, 2.57, 2.67, 2.68, 2.74, 2.76], "Al": [3.0]}, "next_atom_beyond_those_A": 3.32, "Voronoi_volume_A3": 17.1, "Bader_charge_e": -0.1}, "top_over_the_lowest_form_eV": {"r²SCAN": 2.27}}, {"hop": 3, "between_forms": ["one that isn't listed", "one that isn't listed"], "atoms_that_move_A": [["Ir", 2.85]], "Ir_at_the_top": {"height_A": -2.34, "neighbours_A": {"Ir": [2.45, 2.52, 2.56, 2.69, 2.84, 2.9, 2.91], "Al": [2.56]}, "next_atom_beyond_those_A": 3.32, "Voronoi_volume_A3": 17.2, "Bader_charge_e": -0.33}, "top_over_the_lowest_form_eV": {"r²SCAN": 2.32}}, {"hop": 4, "between_forms": ["E", "D"], "atoms_that_move_A": [["Ir", 2.51]], "Ir_at_the_top": {"height_A": -2.32, "neighbours_A": {"Ir": [2.52, 2.55, 2.56, 2.58, 2.8, 2.89, 3.03, 3.05]}, "next_atom_beyond_those_A": 3.21, "Voronoi_volume_A3": 17.7, "Bader_charge_e": -0.02}, "top_over_its_two_ends_eV": {"r²SCAN": [1.9, 1.9]}, "top_over_the_lowest_form_eV": {"r²SCAN": 2.35}}], "lowest_route_along_[-101]": {"hops_in_a_repeat": 26, "repeat_A": {"[-101]": 10.88, "[1-21]": 0.0}, "highest_hop": 4, "migration_barrier_eV": {"r²SCAN": 2.35, "PBEsol": 2.49, "RPBE": 2.17}}, "lowest_route_along_[1-21]": {"hops_in_a_repeat": 26, "repeat_A": {"[-101]": 5.44, "[1-21]": 9.42}, "highest_hop": 4, "migration_barrier_eV": {"r²SCAN": 2.35, "PBEsol": 2.49, "RPBE": 2.17}}}, {"defect": "Al as an interstitial, or on a site beside an interstitial Ir atom", "not_calculated": "The learned potential put this defect's forms, and any routes that it found, over 1 eV above another's."}], "result": {"in the perfect crystal": {"carried_in_r²SCAN_by": "Al in place of Ir, with one Ir vacancy", "activation_energy_eV": {"r²SCAN": 4.11, "PBEsol": 4.45, "RPBE": 3.85}}, "along [-101]": {"carried_in_r²SCAN_by": "Al in place of Ir, with one Ir vacancy", "activation_energy_eV": {"r²SCAN": 3.5, "PBEsol": 3.78, "RPBE": 3.27}}, "along [1-21]": {"carried_in_r²SCAN_by": "Al in place of Ir, with one Ir vacancy", "activation_energy_eV": {"r²SCAN": 3.5, "PBEsol": 3.78, "RPBE": 3.27}}, "segregation_energy_eV_negative_if_bound": {"r²SCAN": -0.07, "PBEsol": -0.09, "RPBE": -0.08}, "easiest_top_over_the_lowest_state_in_the_perfect_crystal_eV": {"r²SCAN": 3.43, "PBEsol": 3.68, "RPBE": 3.19}, "easiest_direction_less_the_perfect_crystal_eV": {"r²SCAN": -0.6, "PBEsol": -0.67, "RPBE": -0.59}, "agreement": "The methods agree on the sign. In r²SCAN, PBEsol and RPBE the activation energy is lower along the interface. They span 0.08 eV, or 12% of the largest.", "with_the_segregation_energy_counted": {"about": "That difference plus the segregation energy is the change in the activation energy of the flux of Al, while it's dilute and in equilibrium with the perfect crystal. A strongly bound one soon fills its sites, and then gains less.", "easiest_direction_less_the_perfect_crystal_eV": {"r²SCAN": -0.67, "PBEsol": -0.76, "RPBE": -0.67}, "agreement": "The methods agree on the sign. In r²SCAN, PBEsol and RPBE that flux has a lower activation energy along the interface. They span 0.09 eV, or 12% of the largest."}, "log10_rates": {"about": "The common logarithm of (kT/h) exp(−E/kT), per second, with that activation energy as E. The prefactor is assumed, and entropies and correlation are left out, so it may be off by a few powers of ten.", "at_100_C": {"easiest direction": {"r²SCAN": -34.4, "PBEsol": -38.2, "RPBE": -31.3, "spread": 6.9}, "perfect crystal": {"r²SCAN": -42.6, "PBEsol": -47.2, "RPBE": -39.1, "spread": 8.1}}, "at_400_C": {"easiest direction": {"r²SCAN": -13.1, "PBEsol": -15.2, "RPBE": -11.3, "spread": 3.9}, "perfect crystal": {"r²SCAN": -17.6, "PBEsol": -20.2, "RPBE": -15.7, "spread": 4.5}}}}, "structures": {"of": "Al in place of Ir, with one Ir vacancy, at the interface, relaxed in r²SCAN", "cell_A": [[10.8748, 0.0, 0.0], [-5.4374, 9.4178, 0.0], [-5.4374, 3.1393, 24.319]], "interface_at_z_A": 12.16, "symbols": "N N N N N N N N N N N N N Ta Ta Ta Ta Ta Ta Ta Ta Ta Ta Ta Ta Ta Ir Ir Ir Ir Ir Ir Ir Ir Ir Ir Ir Ir Ir Ir Ir Ir Ta Ta Ta Ta Ta Ta Ta Ta Ta Ta Ta Ta Ta N N N N N N N N N N N N N Ta Ta Ta Ta Ta Ta Ta Ta Ta Ta Ta Ta Ta N N N N N N N N N N N N N Ta Ta Ta Ta Ta Ta Ta Ta Ta Ta Ta Ta Ta Ir Ir Ir Ir Ir Ir Ir Ir Ir Ir Ir Ir Ir Ir Ir Ir Ir Ir Ir Ir Ir Ir Ir Ir Ir Ir Ir Ir Ir Ir Ir Ir Ir Ir Ir Ir Ir Ir Ir Ir Ir Ir Ir Ir Ir Ir Ir Ir Ir Ir Ir Ir Ir Ir Ir Ir Ir Ir Ir Ir Ir Ir Ir Ir Ir Ir Ir Ir Ir Ir Ir Ir Ir Ir Ir Ir Ir Ir Al", "lowest_form_A": [[-4.27, 4.31, 20.46], [-6.35, 6.48, 20.42], [3.69, 3.58, 20.42], [2.5, 8.65, 20.42], [1.63, 5.77, 20.4], [0.8, 2.9, 20.42], [0.4, 10.81, 20.46], [-0.44, 7.93, 20.42], [-1.3, 5.08, 20.42], [-7.56, 11.61, 20.46], [-2.55, 10.1, 20.45], [-3.4, 7.22, 20.45], [-5.48, 9.41, 20.45], [-2.58, 3.98, 21.91], [-4.75, 5.97, 21.91], [5.28, 3.02, 21.91], [-6.69, 8.13, 21.9], [3.24, 5.23, 21.88], [-3.04, 11.8, 21.9], [-8.69, 10.31, 21.91], [1.29, 7.44, 21.88], [0.36, 4.65, 21.88], [-5.88, 11.2, 21.91], [-0.79, 9.56, 21.91], [-1.69, 6.8, 21.9], [-3.81, 8.91, 21.89], [-5.08, 3.49, 24.31], [-6.48, 5.9, 24.12], [-8.05, 8.19, 24.1], [-9.35, 10.52, 24.31], [-2.43, 3.3, 24.31], [-3.69, 5.77, 24.18], [-5.12, 8.14, 24.12], [-6.58, 10.38, 24.18], [0.36, 3.32, 24.12], [-1.06, 5.6, 24.1], [-2.48, 8.16, 24.12], [-3.82, 10.44, 24.12], [3.12, 3.53, 24.1], [1.63, 5.77, 24.04], [0.14, 8.1, 24.12], [-1.15, 10.58, 24.18], [-2.65, 3.96, 13.28], [-4.76, 6.0, 13.28], [5.23, 3.04, 13.3], [4.14, 8.19, 13.28], [3.23, 5.24, 13.33], [2.35, 2.38, 13.3], [2.07, 10.38, 13.1], [1.3, 7.46, 13.31], [0.33, 4.66, 13.32], [-0.51, 1.8, 13.28], [-0.83, 9.56, 13.28], [-1.74, 6.79, 13.28], [-3.84, 8.93, 13.28], [-4.31, 4.33, 14.74], [4.5, 6.51, 14.77], [3.65, 3.59, 14.78], [2.47, 8.7, 14.72], [1.6, 5.78, 14.79], [0.76, 2.91, 14.77], [0.34, 10.83, 14.72], [-0.47, 7.93, 14.77], [-1.34, 5.08, 14.76], [-2.19, 2.18, 14.68], [-2.58, 10.12, 14.74], [-3.43, 7.23, 14.73], [-5.51, 9.43, 14.73], [-2.6, 3.85, 16.15], [-4.68, 6.02, 16.16], [5.36, 3.11, 16.16], [-6.76, 8.21, 16.15], [3.27, 5.3, 16.17], [2.44, 2.39, 16.16], [2.02, 10.38, 16.11], [1.19, 7.48, 16.16], [0.34, 4.58, 16.17], [-5.93, 11.11, 16.15], [-0.9, 9.63, 16.16], [-1.75, 6.74, 16.16], [-3.84, 8.92, 16.15], [-4.25, 4.32, 17.59], [-6.34, 6.51, 17.59], [3.7, 3.59, 17.6], [2.46, 8.69, 17.58], [1.61, 5.78, 17.59], [0.77, 2.88, 17.59], [0.37, 10.84, 17.58], [-0.48, 7.95, 17.59], [-1.33, 5.06, 17.59], [-7.6, 11.58, 17.58], [-2.57, 10.12, 17.59], [-3.42, 7.23, 17.59], [-5.5, 9.41, 17.59], [-2.58, 3.85, 19.03], [-4.67, 6.01, 19.03], [5.38, 3.1, 19.03], [-6.74, 8.2, 19.02], [3.29, 5.29, 19.02], [-2.98, 11.8, 19.03], [-8.83, 10.37, 19.02], [1.21, 7.47, 19.02], [0.36, 4.57, 19.02], [-5.91, 11.1, 19.03], [-0.88, 9.63, 19.03], [-1.73, 6.74, 19.03], [-3.82, 8.91, 19.03], [-3.79, 8.9, 2.2], [0.31, 1.89, 2.14], [-1.09, 4.21, 2.12], [-2.48, 6.54, 2.14], [-1.03, 8.86, 2.14], [3.05, 1.8, 2.14], [1.68, 4.19, 2.1], [0.28, 6.53, 2.1], [1.68, 8.92, 2.1], [5.76, 1.82, 2.1], [4.37, 4.16, 2.11], [3.0, 6.56, 2.1], [4.38, 8.96, 2.14], [8.45, 1.87, 2.1], [7.06, 4.18, 2.11], [5.67, 6.53, 2.14], [-2.41, 8.1, 4.35], [1.67, 1.06, 4.36], [0.3, 3.43, 4.33], [-1.06, 5.76, 4.34], [0.32, 8.1, 4.33], [4.39, 1.04, 4.34], [3.03, 3.4, 4.35], [1.66, 5.76, 4.34], [3.02, 8.11, 4.33], [7.11, 1.05, 4.33], [5.74, 3.4, 4.31], [4.36, 5.74, 4.34], [-5.15, 8.11, 4.37], [-1.05, 1.07, 4.34], [-2.42, 3.42, 4.32], [-3.8, 5.75, 4.34], [-1.03, 7.34, 6.57], [-2.4, 9.69, 6.56], [1.67, 2.62, 6.58], [0.33, 4.97, 6.57], [1.67, 7.32, 6.59], [0.31, 9.69, 6.56], [4.39, 2.62, 6.57], [3.03, 4.96, 6.58], [4.38, 7.3, 6.57], [3.02, 9.66, 6.54], [7.11, 2.62, 6.53], [5.76, 4.96, 6.55], [-3.75, 7.32, 6.55], [-5.13, 9.68, 6.56], [-1.04, 2.61, 6.54], [-2.38, 4.98, 6.55], [0.31, 6.55, 8.82], [-1.06, 8.96, 8.79], [1.7, 4.18, 8.81], [3.04, 6.54, 8.8], [1.62, 8.92, 8.8], [5.79, 1.84, 8.78], [4.44, 4.21, 8.79], [5.8, 6.54, 8.78], [4.38, 8.87, 8.76], [8.46, 1.77, 8.74], [7.18, 4.17, 8.74], [-2.38, 6.57, 8.76], [-3.77, 8.88, 8.76], [0.29, 1.79, 8.77], [-1.0, 4.15, 8.76], [1.67, 5.76, 11.18], [0.25, 8.11, 11.05], [-1.07, 10.59, 11.04], [3.16, 3.53, 11.12], [4.43, 5.83, 11.06], [2.92, 8.14, 11.02], [5.87, 3.44, 10.93], [-3.63, 5.72, 11.03], [-5.09, 8.08, 11.08], [-6.57, 10.36, 10.99], [-2.33, 3.27, 10.9], [-0.99, 5.62, 11.07], [-2.39, 8.17, 11.06], [-3.78, 10.43, 11.04], [0.42, 3.32, 11.08], [3.0, 1.86, 8.8]], "top_of_the_easiest_route_A": [[-4.27, 4.31, 20.46], [-6.35, 6.48, 20.42], [3.69, 3.58, 20.42], [2.5, 8.65, 20.42], [1.63, 5.77, 20.4], [0.8, 2.9, 20.42], [0.4, 10.81, 20.46], [-0.44, 7.93, 20.42], [-1.3, 5.08, 20.42], [-7.56, 11.61, 20.46], [-2.55, 10.1, 20.45], [-3.4, 7.22, 20.45], [-5.48, 9.41, 20.45], [-2.58, 3.98, 21.91], [-4.75, 5.97, 21.91], [5.28, 3.02, 21.91], [-6.69, 8.13, 21.9], [3.24, 5.23, 21.88], [-3.04, 11.8, 21.9], [-8.69, 10.31, 21.91], [1.29, 7.44, 21.88], [0.36, 4.65, 21.88], [-5.88, 11.2, 21.91], [-0.79, 9.56, 21.91], [-1.69, 6.8, 21.9], [-3.81, 8.91, 21.89], [-5.08, 3.49, 24.31], [-6.48, 5.9, 24.12], [-8.05, 8.19, 24.1], [-9.35, 10.52, 24.31], [-2.43, 3.3, 24.31], [-3.69, 5.77, 24.18], [-5.12, 8.14, 24.12], [-6.58, 10.38, 24.18], [0.36, 3.32, 24.12], [-1.06, 5.6, 24.1], [-2.48, 8.16, 24.12], [-3.82, 10.44, 24.12], [3.12, 3.53, 24.1], [1.63, 5.77, 24.04], [0.14, 8.1, 24.12], [-1.15, 10.58, 24.18], [-2.6, 3.97, 13.28], [-4.69, 6.0, 13.18], [5.34, 2.98, 13.23], [4.2, 8.13, 13.27], [3.27, 5.22, 13.32], [2.43, 2.38, 13.28], [2.18, 10.29, 13.29], [1.3, 7.45, 13.32], [0.37, 4.63, 13.34], [-0.44, 1.78, 13.28], [-0.78, 9.59, 13.3], [-1.68, 6.8, 13.32], [-3.82, 8.9, 13.3], [-4.24, 4.31, 14.72], [4.58, 6.47, 14.74], [3.74, 3.56, 14.75], [2.52, 8.64, 14.77], [1.65, 5.77, 14.8], [0.81, 2.9, 14.78], [0.42, 10.81, 14.74], [-0.43, 7.93, 14.79], [-1.29, 5.08, 14.77], [-2.11, 2.18, 14.73], [-2.52, 10.11, 14.73], [-3.39, 7.24, 14.75], [-5.47, 9.41, 14.74], [-2.55, 3.84, 16.15], [-4.64, 6.01, 16.13], [5.41, 3.1, 16.14], [-6.71, 8.18, 16.15], [3.32, 5.28, 16.17], [2.49, 2.38, 16.16], [2.08, 10.36, 16.16], [1.24, 7.46, 16.18], [0.39, 4.57, 16.18], [-5.89, 11.1, 16.16], [-0.86, 9.63, 16.16], [-1.71, 6.74, 16.17], [-3.8, 8.91, 16.16], [-4.23, 4.32, 17.59], [-6.3, 6.49, 17.59], [3.74, 3.58, 17.59], [2.49, 8.68, 17.6], [1.64, 5.77, 17.6], [0.8, 2.87, 17.6], [0.39, 10.84, 17.6], [-0.45, 7.94, 17.6], [-1.3, 5.05, 17.6], [-7.56, 11.58, 17.6], [-2.54, 10.11, 17.6], [-3.39, 7.22, 17.59], [-5.47, 9.4, 17.59], [-2.56, 3.85, 19.03], [-4.65, 6.01, 19.02], [5.4, 3.1, 19.03], [-6.72, 8.19, 19.03], [3.31, 5.28, 19.02], [-2.96, 11.8, 19.03], [-8.81, 10.36, 19.04], [1.22, 7.46, 19.02], [0.38, 4.57, 19.02], [-5.89, 11.1, 19.03], [-0.86, 9.63, 19.03], [-1.72, 6.74, 19.03], [-3.8, 8.91, 19.03], [-3.82, 8.91, 2.2], [0.28, 1.9, 2.15], [-1.13, 4.22, 2.11], [-2.52, 6.54, 2.13], [-1.06, 8.87, 2.14], [3.02, 1.81, 2.13], [1.64, 4.21, 2.1], [0.25, 6.54, 2.08], [1.64, 8.92, 2.11], [5.72, 1.83, 2.09], [4.34, 4.17, 2.1], [2.97, 6.58, 2.09], [4.36, 8.96, 2.15], [8.42, 1.88, 2.12], [7.02, 4.19, 2.09], [5.64, 6.54, 2.13], [-2.46, 8.12, 4.36], [1.61, 1.08, 4.36], [0.26, 3.45, 4.33], [-1.11, 5.77, 4.32], [0.27, 8.12, 4.33], [4.34, 1.05, 4.33], [2.97, 3.42, 4.33], [1.62, 5.78, 4.33], [2.97, 8.13, 4.33], [7.07, 1.06, 4.31], [5.68, 3.41, 4.32], [4.31, 5.77, 4.32], [-5.2, 8.13, 4.36], [-1.1, 1.09, 4.34], [-2.47, 3.43, 4.32], [-3.84, 5.77, 4.33], [-1.11, 7.33, 6.56], [-2.47, 9.68, 6.57], [1.59, 2.65, 6.56], [0.24, 5.01, 6.58], [1.58, 7.36, 6.57], [0.23, 9.7, 6.52], [4.3, 2.64, 6.54], [2.96, 5.0, 6.58], [4.31, 7.34, 6.54], [2.95, 9.68, 6.53], [7.04, 2.62, 6.5], [5.7, 4.99, 6.53], [-3.81, 7.33, 6.55], [-5.18, 9.69, 6.57], [-1.11, 2.64, 6.55], [-2.46, 5.0, 6.54], [0.19, 6.56, 8.79], [2.94, 1.86, 8.75], [1.63, 4.2, 8.8], [2.91, 6.59, 8.81], [1.53, 8.94, 8.78], [5.6, 1.83, 8.69], [4.36, 4.22, 8.77], [5.59, 6.55, 8.69], [4.3, 8.88, 8.75], [8.36, 1.81, 8.7], [7.05, 4.13, 8.7], [-3.78, 8.82, 8.8], [0.24, 1.82, 8.78], [-1.11, 4.24, 8.75], [1.64, 5.83, 11.19], [0.16, 8.16, 11.05], [-1.15, 10.71, 11.02], [3.23, 3.65, 11.13], [4.26, 6.09, 11.1], [2.76, 8.29, 11.12], [1.46, 10.7, 10.92], [6.1, 4.24, 11.21], [-3.06, 6.32, 9.84], [-5.0, 8.1, 11.02], [-6.61, 10.41, 11.0], [-2.32, 3.36, 10.84], [-0.99, 5.64, 11.19], [-2.4, 8.38, 11.19], [-3.86, 10.52, 11.08], [0.4, 3.4, 11.05], [-1.16, 8.84, 8.76]]}, "run_times": ["search for forms and paths on the learned potential PET-MAD, 14 runs (107 to 187 atoms): 3 to 2,047 s each on 8 vCPUs (AMD EPYC, Intel Xeon).", "search for forms and paths on the learned potential PET-MAD, 2 runs (186 to 188 atoms): 4,913 to 7,154 s each on 16 vCPUs (AMD EPYC).", "force constants on the learned potential PET-MAD, from which DFT's optimiser starts, 32 runs (186 to 187 atoms): 63 to 431 s each on 8 vCPUs (AMD EPYC, Intel Xeon).", "r²SCAN relaxations of forms, paths and saddles in the DFT code, 32 runs (186 to 187 atoms): 21 to 206 s each on one H100.", "r²SCAN single point, with a search for lower electronic states, in the DFT code, 14 runs (108 to 187 atoms): 49 to 154 s each on one H100.", "PBEsol stresses of the perfect crystal, for its lattice, in the DFT code (1 atoms): 5 s on 16 vCPUs (AMD EPYC).", "PBEsol single point, with a search for lower electronic states, in the DFT code, 9 runs (107 to 187 atoms): 22 to 53 s each on one H100.", "RPBE stresses of the perfect crystal, for its lattice, in the DFT code (1 atoms): 5 s on 16 vCPUs (AMD EPYC).", "RPBE single point, with a search for lower electronic states, in the DFT code, 9 runs (107 to 187 atoms): 23 to 78 s each on one H100.", "r²SCAN relaxations of forms, paths and saddles in the DFT code (186 atoms): 4,207 s on 16 vCPUs (Intel Xeon 6975P-C).", "r²SCAN single point, with a search for lower electronic states, in the DFT code, 2 runs (108 to 187 atoms): 49 to 92 s each on one H200.", "PBEsol single point, with a search for lower electronic states, in the DFT code, 2 runs (108 to 187 atoms): 20 to 44 s each on one H200.", "RPBE single point, with a search for lower electronic states, in the DFT code, 2 runs (108 to 187 atoms): 27 to 47 s each on one H200.", "r²SCAN relaxations of forms, paths and saddles in the DFT code, 5 runs (107 to 108 atoms): 408 to 703 s each on 8 vCPUs (AMD EPYC 9755).", "r²SCAN single point, with a search for lower electronic states, in the DFT code, 4 runs (107 atoms): 439 to 710 s each on 16 vCPUs (AMD EPYC, AMD EPYC 9755, Intel Xeon, Intel Xeon 6975P-C)."]}